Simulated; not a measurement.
{"formula": "ScFe3Si2", "space_group": "P6/mmm", "property": "altermagnetism and spin splitting", "method": {"name": "r²SCAN", "program": "dft", "known_error": "Its classing of a given order agreed with a second analysis for all 137 antiferromagnets in our tests, so it is as sure as the calculated order and structure."}, "notes": ["The remaining notes are on the crystal's structure and ground state.", "r²SCAN puts the magnetic metals Cr, Fe and Co too low in energy beside many of their compounds, so one that has been made can seem unstable, most of all where that element is among its competing phases.", "r²SCAN can give a metal moments that are too large, or that the real one lacks, and can choose the wrong order."], "values": {"is_altermagnet": false, "largest_spin_moment_within_a_sphere_μB": 2.21}, "structure": {"cell": {"a": 4.954, "c": 3.79}, "sites": [["Sc", "1a", 0, 0, 0], ["Fe", "3g", 0.5, 0, 0.5], ["Si", "2c", "1/3", "2/3", 0]], "relaxed_in": "r²SCAN", "starting_structure": "a calculated one from the Alexandria database"}, "ground_state": {"method": "r²SCAN", "program": "dft", "energy_above_hull_meV_per_atom": 5, "magnetic_order": "antiferromagnetic"}, "notes_on_the_results": {"notes": ["In the calculated order, spins are parallel out to 2.48 Å, and opposed in all of the Fe–Fe pairs at 3.79 Å and in none at 4.29 Å. The real crystal's pattern can be another.", "It isn't an altermagnet, since a translation takes one spin's atoms to the other's, which makes the two spins' bands the same at every k-point. None of the orders that were searched is one."]}}